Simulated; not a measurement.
{"formula": "NaYSiS4", "space_group": "P2_1/m", "property": "band gap", "method": {"name": "HSE06, without phonons or spin–orbit coupling, but for the values that name the coupling", "program": "dft", "known_error": "In our tests on 150 semiconductors to which it gave 1 to 4 eV, HSE06 missed the measured gap by 0.3 eV on average, and was up to about 1 eV too narrow in ionic ones."}, "notes": ["HSE06's band edges were sought on its k-mesh, at points where the ground state's bands lie at or near their edges, and where its own levels pointed to a narrower gap. So a place that symmetry doesn't fix is usually taken from those bands, and is only rough.", "Coordinates of k are in the reciprocal axes of the conventional cell."], "structure": {"cell": {"a": 6.378, "b": 6.563, "c": 7.853, "beta": 106.08}, "sites": [["Na", "2e", 0.2455, 0.25, 0.437], ["Y", "2e", 0.2751, 0.25, 0.9453], ["Si", "2e", 0.7355, 0.25, 0.8128], ["S", "2e", 0.9205, 0.25, 0.0819], ["S", "2e", 0.9367, 0.25, 0.6439], ["S", "4f", 0.4878, 0.5012, 0.232]], "relaxed_in": "r²SCAN", "starting_structure": "a calculated one from the Alexandria database"}, "values": {"band_gap_eV": 3.36, "gap_type": "indirect", "valence_top_at": "Γ", "conduction_bottom_at": "zone-boundary point k = (0.5, 0, 0)", "least_direct_gap_eV": 3.57, "least_direct_gap_at": "near k = (0.45, 0, −0.25)", "band_gap_with_spin_orbit_eV": 3.36}, "ground_state": {"method": "r²SCAN", "program": "dft", "energy_above_hull_meV_per_atom": 11, "band_gap_eV": 2.78, "magnetic_order": "none"}, "notes_on_the_results": {"notes": ["Spin–orbit coupling doesn't change the gap in r²SCAN on this structure, and so is taken not to change HSE06's.", "The remaining notes are on the crystal's structure and ground state.", "The crystal lies 11 meV per atom above another structure of this formula, one built by analogy with a form of KYSiS₄, in space group P2_1."]}, "run_times": {"this_property": ["HSE06 single point with band energies (14 atoms, 30 k-points, bands at 4 k-points): 19 s on 16 vCPUs (Intel Xeon).", "r²SCAN+SOC single point with band energies (14 atoms, 30 k-points, with a search for the band edges over many further k-points): 15 s on 16 vCPUs (Intel Xeon).", "Together these used 9.1 vCPU-minutes.", "Of these, the runs added for a study of the band edges with spin–orbit coupling (methods run: r²SCAN+SOC) used 4.0 vCPU-minutes.", "A calculation may also rest on runs that weren't added for it."]}}